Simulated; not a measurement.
{"material": "amorphous Si₈₀B₂₀ oxynitride with 40% N", "nominal_atomic_percent": {"B": 7.74, "N": 24.52, "O": 36.77, "Si": 30.97}, "how_its_cells_were_made": "The learned potential PET-MAD-S 1.6 cooled 6 melts of about 99 atoms (starting temperature 3900 to 4400 K) at 110 to 120 K/ps, with its pressure corrected to DFT's, to 45% of their starting temperature, and then to 300 K in a few ps. VASP, in r²SCAN+rVV10 without spin, then relaxed each glass's atoms and volume at 0 K. Springs kept the hot anions from pairing. So fast a quench leaves more disorder than a real glass has, and the composition may really crystallise or unmix.", "cell": "Number 2 of 6. One cell's values scatter about the glass's.", "atoms_in_the_cell": {"B": 7, "N": 25, "O": 37, "Si": 32}, "structure": {"method": "A learned potential's quench, last relaxed in r²SCAN+rVV10 by our DFT code.", "cubic_cell_side_angstrom": 10.881, "positions_angstrom": {"B": [[2.44, 9.61, 1.46], [9.67, 0.76, 0.5], [2.61, 3.85, 3.47], [4.15, 2.96, 0.29], [3.0, 7.23, 5.45], [6.77, 1.43, 7.2], [4.95, 7.55, 0.57]], "N": [[5.52, 4.47, 2.59], [2.16, 8.34, 5.47], [10.64, 3.11, 6.01], [10.86, 8.54, 9.51], [4.3, 6.92, 1.64], [2.84, 9.11, 2.81], [6.86, 4.88, 9.02], [6.81, 0.73, 5.94], [6.21, 2.79, 6.88], [8.61, 3.33, 8.26], [9.91, 7.41, 1.0], [3.07, 8.4, 8.86], [7.92, 7.51, 5.2], [5.55, 6.87, 10.35], [3.36, 6.72, 4.13], [2.85, 4.69, 2.31], [1.12, 10.08, 7.11], [1.61, 4.57, 4.31], [1.67, 10.82, 9.64], [9.85, 5.84, 9.03], [1.53, 8.86, 0.57], [4.55, 4.37, 0.05], [10.36, 7.79, 6.79], [10.38, 1.41, 8.23], [1.86, 1.59, 7.32]], "O": [[0.78, 3.82, 8.59], [10.24, 3.1, 3.66], [9.38, 0.74, 4.88], [5.47, 8.31, 3.8], [7.43, 1.02, 8.3], [5.78, 9.07, 8.65], [7.55, 9.91, 4.06], [3.46, 2.85, 3.79], [10.3, 4.71, 1.84], [7.65, 5.43, 3.71], [3.87, 10.45, 7.13], [9.16, 3.85, 10.69], [10.04, 10.32, 0.78], [4.14, 5.62, 8.62], [7.77, 8.28, 10.67], [7.67, 8.0, 2.44], [5.85, 2.09, 3.86], [7.63, 5.13, 6.39], [3.27, 2.23, 10.4], [1.57, 6.28, 8.4], [5.3, 8.9, 0.47], [10.06, 1.84, 1.29], [4.29, 10.84, 9.67], [0.95, 5.56, 10.82], [9.92, 5.5, 4.94], [3.47, 6.67, 6.58], [7.59, 5.83, 1.13], [2.95, 10.82, 1.07], [7.98, 3.39, 2.04], [8.33, 7.79, 8.11], [8.84, 1.03, 10.33], [8.63, 9.81, 6.51], [1.01, 6.67, 2.48], [4.57, 2.3, 1.44], [0.33, 9.49, 4.54], [2.54, 0.07, 4.88], [8.04, 2.93, 4.94]], "Si": [[4.25, 9.69, 8.53], [0.04, 4.22, 4.72], [0.49, 2.65, 7.47], [3.03, 0.61, 10.45], [4.86, 2.91, 2.91], [7.17, 4.77, 2.34], [9.55, 2.32, 4.92], [8.32, 5.82, 5.09], [8.82, 1.72, 8.84], [8.69, 8.22, 6.56], [5.33, 5.34, 9.7], [6.26, 8.39, 10.06], [0.85, 0.42, 8.24], [3.11, 6.77, 8.16], [9.46, 3.38, 1.35], [1.98, 9.53, 4.23], [0.62, 8.84, 6.09], [7.2, 4.03, 7.53], [8.09, 10.73, 5.32], [1.66, 9.06, 9.7], [9.93, 7.49, 8.49], [8.21, 7.36, 1.09], [2.13, 5.88, 3.31], [0.11, 6.07, 1.26], [8.61, 4.63, 9.4], [10.68, 8.85, 0.37], [0.6, 5.28, 9.25], [6.6, 2.26, 5.26], [4.32, 5.18, 1.59], [4.07, 7.87, 3.08], [7.11, 8.38, 3.89], [2.47, 0.2, 6.5]]}}, "density": {"method": "The volume that VASP's r²SCAN+rVV10 gave after the learned potential's quench.", "known_error": "It was 4% from the measured density (root mean square) in 45 oxide glasses and dense films.", "g_per_cm3": 2.47}, "thermal_conductivity": {"method": "Calculated by the harmonic theory of Allen and Feldman, in r²SCAN+rVV10 without spin, by our plane-wave PAW DFT code. That relaxed the cell's atoms again at its volume, to 0.003 eV/Å, and found its force constants by perturbation theory, at 500 eV and Γ. They were interpolated to 4×4×4 wavevectors, with the long-ranged forces of the Born charges. A mode's diffusivity sums its couplings to the others by the heat flux, and we gave that sum's delta function a Gaussian's standard deviation of 1.8 meV, which is four spacings of the lower half of the modes. The modes have Bose–Einstein statistics, and the structure is frozen at every temperature. Anharmonicity, the long free paths of sound waves, any electrons' heat and a film's interfaces are left out.", "known_error": "It usually reads low, and it failed its check on films. For about 55 bulk oxide glasses at room temperature, it gave a median 0.8 of the measured value, and 0.65 to 1.1 for eight in ten. About a quarter of those were measured as diffusivities, which we multiplied by our own heat capacities. For 19 oxide and nitride films the median was 0.8 too, but that range was 0.5 to 1.6, and it predicted the changes between one laboratory's films no better than assuming none. In–Zn and In–Ga–Zn oxides read 0.45 to 0.75, and no oxide of Hf or Zr could be checked. Other temperatures are nearly unchecked, and the cold values can be much lower still, as Si₃N₄'s was at 100 K.", "at_300_k_w_per_m_k": 0.898, "along_x_y_and_z_at_300_k_w_per_m_k": [0.824, 0.941, 0.931], "by_temperature_w_per_m_k": {"100 K": 0.373, "150 K": 0.561, "200 K": 0.704, "250 K": 0.813, "300 K": 0.898, "400 K": 1.02, "500 K": 1.1, "600 K": 1.15}}, "dielectric_response": {"method": "Perturbation theory in r²SCAN+rVV10 by our DFT code, on a shifted 2×2×2 mesh, with the ions' part from the harmonic modes at Γ. One soft mode can dominate that part in a cell.", "known_error": "These weren't themselves checked against measurements. In 356 oxide cells both constants were a median 2% above those of a method in VASP, whose static constant erred by about 25% against measured oxides. That one was 1.6 to 1.8 times too high for five of nine films with much La or Zr, and only 0.4 to 0.6 of the four highest measured constants, those of Nb₂O₅, SrTa₂O₆, LaLuO₃ and a bismuth borate.", "electronic_dielectric_constant": 2.74, "static_dielectric_constant": 4.95, "mean_born_charges_e": {"B": 2.05, "N": -2.06, "O": -1.72, "Si": 3.15}}, "run_times": ["r²SCAN+rVV10 relaxation, perturbation theory with a field and Allen–Feldman sums in our DFT code (101 atoms): 393 s on 16 vCPUs (AMD EPYC)."]}